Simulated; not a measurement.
{"formula": "SnS", "space_group": "Pnma", "property": "sound speeds, the Debye temperature, and rough estimates of the thermal conductivity", "method": {"name": "Christoffel's equation for sound, starting from the crystal as relaxed in revPBE", "program": "dft", "run_in": "revPBE", "by_quantity": ["Debye temperature, longitudinal speed of sound, transverse speed of sound: revPBE, from the elastic constants"], "in_general": "The elastic constants, from strained cells in the ground state's own method, give the speeds and the Debye temperature. Cahill's model gives the conductivity of a glass, and Slack's formula a rough one for the crystal, with no scattering calculated and the anharmonicity guessed from Poisson's ratio. In our test on 51 measured crystals, with r²SCAN's elastic constants, Slack's was typically off by a factor of 2.6, either way. The ground state's own program gives the stresses. Our own scripts fit the elastic constants to them, and apply the published formulas.", "caveats": ["revPBE has no long-range dispersion forces, so any speed that rests on contacts between neutral layers, chains or molecules is unsure."]}, "notes": ["revPBE has no long-range dispersion forces, so any speed that rests on contacts between neutral layers, chains or molecules is unsure."], "structure": {"cell": {"a": 11.787, "b": 4.028, "c": 4.626}, "sites": [["Sn", "4c", 0.1256, 0.25, 0.1386], ["S", "4c", 0.3461, 0.25, 0.0163]], "relaxed_in": "revPBE", "starting_structure": "a measured one from the Crystallography Open Database"}, "values": {"longitudinal_sound_speed_of_a_polycrystal_in_km/s": 2.47, "shear_sound_speed_of_a_polycrystal_in_km/s": 1.55, "Debye_mean_of_the_sound_speeds_in_km/s": 1.63, "highest_sound_speed_in_any_direction_in_km/s": 3.6, "lowest_sound_speed_in_any_direction_in_km/s": 1.06, "acoustic_impedance_of_a_polycrystal_in_MRayl": 11.3, "Debye_temperature_from_the_elastic_constants_in_K": 161, "least_lattice_thermal_conductivity_at_300_K_by_Cahill's_model_in_W/(m_K)": 0.33, "lattice_thermal_conductivity_at_300_K_by_Slack's_formula_in_W/(m_K)": 1.9}, "notes_on_the_results": {"notes": ["Sound, from the elastic constants by the DFT code's revPBE: in a polycrystal 2.47 km/s lengthwise and 1.55 in shear, from a bulk modulus of 13.2 GPa, a shear modulus of 11.0 GPa and a density of 4.56 g/cm³. Its acoustic impedance is 11.3 MRayl.", "The three waves' speeds in km/s are 1.78, 1.66 and 1.64 along a; 3.59, 2.18 and 1.66 along b; 2.18, 1.90 and 1.64 along c. Over all directions they range from 1.06 to 3.60.", "Debye temperature: 161 K, from a mean speed of 1.63 km/s, which is over the single crystal's directions and weights the slowest waves most.", "Cahill's model gives 0.33 W/(m K) at 300 K for the conductivity that its lattice would have as a glass, which is roughly the least that it could have.", "Slack's formula gives 1.9 W/(m K) at 300 K, for 8 atoms in the primitive cell and a Grüneisen parameter of 1.19, which is only guessed from Poisson's ratio, 0.17. No scattering of phonons was calculated."]}, "run_times": {"this_calculation": ["revPBE relaxation in a fixed cell for the elastic constants, 7 runs (8 atoms, 80 k-points): from 8 s (2 steps) to 44 s (6 steps) on 4 vCPUs (AMD EPYC), summing to 3.6 min."]}}